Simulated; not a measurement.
{"formula": "CaMg2Al6O12", "space_group": "P-6", "property": "elastic stiffness", "method": {"name": "r²SCAN, from the stresses under strains of about 1% with the atoms relaxed, at 0 K", "program": "dft", "known_error": "In our tests of r²SCAN on semiconductors and insulators without moments, the bulk modulus was typically 6% from the measured one (167 crystals), and the shear modulus 4%, mostly too high (57)."}, "notes": ["The constants are the independent ones, in Voigt's notation, with x along a and y in the plane of a and b.", "The first three moduli are a polycrystal's, as Hill's means of Reuss's and Voigt's bounds, and they give the sound speeds and the Debye temperature. The hydrostatic bulk modulus is a single crystal's, in the limit of zero pressure. The minimum conductivity is Cahill's estimate of what vibrations alone would carry in the same solid fully disordered, at high temperature, and isn't the crystal's.", "An elastically stable crystal can still have unstable vibrations.", "The remaining notes are on the crystal's structure and ground state.", "The gap in r²SCAN is typically 20 to 30% too narrow, by our tests."], "values": {"bulk_modulus_GPa": 217, "shear_modulus_GPa": 137, "young_modulus_GPa": 340, "poisson_ratio": 0.24, "elastically_stable": true, "elastic_constants_GPa": {"C11": 407, "C12": 143, "C13": 89.6, "C33": 499, "C44": 119}, "density_g_per_cm3": 3.96, "hydrostatic_bulk_modulus_GPa": 217, "bulk_modulus_bounds_GPa": [217, 217], "shear_modulus_bounds_GPa": [135, 140], "universal_anisotropy_index": 0.19, "bulk_over_shear_modulus": 1.58, "young_moduli_along_x_y_z_GPa": [349, 349, 470], "linear_compressibilities_along_x_y_z_per_TPa": [1.58, 1.58, 1.44], "longitudinal_sound_speed_km_per_s": 10.1, "transverse_sound_speed_km_per_s": 5.89, "mean_sound_speed_km_per_s": 6.53, "debye_temperature_K": 940, "minimum_lattice_thermal_conductivity_W_per_m_K": 2.8}, "structure": {"cell": {"a": 8.752, "c": 2.8}, "sites": [["Ca", "1a", 0, 0, 0], ["Mg", "1c", "1/3", "2/3", 0], ["Mg", "1f", "2/3", "1/3", 0.5], ["Al", "3j", 0.0131, 0.3564, 0], ["Al", "3k", 0.3558, 0.3463, 0.5], ["O", "3j", 0.1088, 0.7982, 0], ["O", "3j", 0.5336, 0.4019, 0], ["O", "3k", 0.1297, 0.5303, 0.5], ["O", "3k", 0.2913, 0.1017, 0.5]], "relaxed_in": "r²SCAN", "starting_structure": "a calculated one from the Alexandria database"}, "ground_state": {"method": "r²SCAN", "program": "dft", "energy_above_hull_meV_per_atom": 65, "magnetic_order": "none"}, "run_times": {"this_property": ["r²SCAN relaxation in a fixed cell for the elastic constants, 5 runs (21 atoms, 176 k-points): from 10 s (2 steps) to 49 s (5 steps) on 16 vCPUs (AMD EPYC), summing to 2.2 min."]}}